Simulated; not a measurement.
{"material": "amorphous B₀.₆Ti₀.₄O₁.₇ on GaAs", "family": "amorphous insulators on silicon, germanium and other cubic channels", "design": {"channel": "GaAs", "host": "B", "guest": "Ti", "share": 0.4, "nitrogen": 0}, "what": "one cell of amorphous B₀.₆Ti₀.₄O₁.₇", "formula": "Ti17B26O73", "method": "Quenched from the melt with the learned potential PET-MAD, which also gave the vibrations, and relaxed with its cell in r²SCAN (our DFT code). The gap with vibrations is from one snapshot, so its difference from the gap at rest is noisy. A gap is at Γ. It passes over one filled level for every 20 anions, and up to as many empty ones that are spread over fewer than ten atoms. The optical permittivity is from r²SCAN in VASP.", "check_against_measurements": {"summary": "This method failed its check, against internal photoemission from one group on 12 channels and photoemission from seven groups on silicon. Between channels, a change in the insulator's conduction edge over the channel's valence edge was 0.68 eV off (root mean square), where 0.5 was allowed and predicting no change gives 0.70. A change of insulator was 0.69 eV off for electrons, against 0.64, and 0.87 for holes, against 0.92. Without silica, both were about twice as far off as predicting no change. Against internal photoemission, the conduction edges of insulators other than silica lay 0.5 eV too low on silicon, on average, and 0.5 eV too high on germanium. Barriers for holes were 0.7 eV too high on average, and Al₂O₃'s and HfO₂'s on silicon 0.9 to 2.3 eV too high. Nine of the alloy channels weren't compared, SiGe among them. The channel's gap, which the barrier for electrons subtracts, is unchecked, as are the density, the permittivity and the bonds.", "properties": {}}, "caveats": ["By our own rule, a cell is partly crystallised if its cations' strongest Bragg peak is over half a perfect crystal's. Glassy ones have 0.15 to 0.4 of it, and some lie between.", "The hybrid's gaps of these glasses can miss those of real films by about 2 eV either way. Silica's is 9.9 eV against a measured 8.9 (Afanas'ev and Stesmans, 2000)."], "quench_ps": 15.0, "partly_crystallised": false, "density_g_cm3": 2.327, "optical_permittivity_zz": 3.021, "gap_ev": {"r2scan": 3.845, "hse06": 5.129, "dielectric_dependent_pbe0": 6.729, "dielectric_dependent_pbe0_with_vibrations": 6.498}, "cations": {"B": {"anions_around": 3.0, "median_bond_angstrom": 1.369}, "Ti": {"anions_around": 4.824, "median_bond_angstrom": 1.84}}, "largest_force_left_ev_angstrom": 0.041, "structure_from_learned_potential": {"lattice_angstrom": [[11.723, 0.0, 0.0], [0.0, 11.723, 0.0], [0.0, 0.0, 11.723]], "sites_fractional": [["O", 0.7763, 0.7515, 0.5523], ["O", 0.2702, 0.1353, 0.2658], ["O", 0.1227, 0.4462, 0.5183], ["O", 0.6796, 0.0849, 0.7727], ["B", 0.3395, 0.8922, 0.9487], ["B", 0.5135, 0.2205, 0.2943], ["B", 0.668, 0.2917, 0.5858], ["B", 0.1127, 0.9074, 0.4478], ["O", 0.0713, 0.6334, 0.5585], ["O", 0.3204, 0.9513, 0.8508], ["O", 0.4466, 0.2633, 0.3828], ["B", 0.9444, 0.2912, 0.7743], ["O", 0.617, 0.175, 0.3139], ["O", 0.3485, 0.805, 0.7216], ["B", 0.0802, 0.1815, 0.8945], ["Ti", 0.8438, 0.823, 0.6729], ["B", 0.3787, 0.722, 0.6453], ["O", 0.1629, 0.6224, 0.2798], ["O", 0.9022, 0.3963, 0.7513], ["B", 0.0463, 0.5355, 0.5056], ["O", 0.0155, 0.9034, 0.382], ["B", 0.292, 0.049, 0.192], ["O", 0.9148, 0.9421, 0.9641], ["B", 0.7879, 0.9737, 0.4577], ["O", 0.1324, 0.7858, 0.1655], ["O", 0.3579, 0.2495, 0.0272], ["B", 0.2044, 0.8645, 0.1202], ["O", 0.1776, 0.0041, 0.4558], ["O", 0.4963, 0.8866, 0.2112], ["O", 0.9944, 0.8019, 0.6392], ["O", 0.5384, 0.3365, 0.8827], ["O", 0.8954, 0.9726, 0.7661], ["O", 0.7343, 0.1925, 0.5681], ["B", 0.4336, 0.1055, 0.6617], ["O", 0.5581, 0.5643, 0.5207], ["O", 0.3664, 0.5365, 0.1769], ["O", 0.3103, 0.3844, 0.7472], ["O", 0.2923, 0.5937, 0.8819], ["O", 0.735, 0.237, 0.9349], ["B", 0.1268, 0.357, 0.4425], ["Ti", 0.8302, 0.9775, 0.0885], ["Ti", 0.5997, 0.183, 0.871], ["O", 0.8107, 0.0721, 0.4017], ["Ti", 0.5384, 0.5425, 0.153], ["O", 0.7305, 0.7875, 0.7808], ["O", 0.3154, 0.6252, 0.6411], ["O", 0.5518, 0.0969, 0.9864], ["O", 0.6684, 0.4957, 0.0627], ["Ti", 0.575, 0.4951, 0.8966], ["O", 0.3944, 0.7359, 0.3026], ["Ti", 0.2906, 0.5279, 0.0204], ["B", 0.4098, 0.1856, 0.1063], ["Ti", 0.3154, 0.6013, 0.3094], ["O", 0.6113, 0.7382, 0.4355], ["O", 0.2499, 0.856, 0.0145], ["O", 0.225, 0.9556, 0.1911], ["O", 0.0363, 0.0756, 0.8755], ["O", 0.1793, 0.1905, 0.9562], ["Ti", 0.5366, 0.9554, 0.0724], ["B", 0.15, 0.6703, 0.1727], ["O", 0.4093, 0.9923, 0.6722], ["Ti", 0.9353, 0.4297, 0.3213], ["O", 0.1442, 0.8123, 0.5063], ["B", 0.5452, 0.6794, 0.5133], ["O", 0.839, 0.3118, 0.3413], ["O", 0.4502, 0.8681, 0.9799], ["O", 0.2242, 0.39, 0.9901], ["O", 0.6482, 0.3398, 0.4791], ["Ti", 0.8026, 0.0895, 0.6885], ["O", 0.5609, 0.4684, 0.2895], ["O", 0.432, 0.1396, 0.5469], ["O", 0.0293, 0.0905, 0.3026], ["B", 0.363, 0.9172, 0.7469], ["B", 0.4372, 0.2447, 0.5008], ["O", 0.0298, 0.2795, 0.8546], ["O", 0.6862, 0.9202, 0.0736], ["B", 0.9845, 0.981, 0.2985], ["O", 0.5513, 0.6919, 0.1825], ["O", 0.383, 0.0665, 0.1175], ["O", 0.4653, 0.5329, 0.0011], ["O", 0.1694, 0.6067, 0.0781], ["B", 0.4832, 0.7744, 0.2352], ["B", 0.7544, 0.6755, 0.801], ["Ti", 0.9532, 0.5305, 0.8097], ["B", 0.7984, 0.2299, 0.031], ["B", 0.2509, 0.2773, 0.9881], ["B", 0.9496, 0.9975, 0.8681], ["O", 0.0782, 0.3663, 0.3351], ["O", 0.8623, 0.6487, 0.7532], ["O", 0.1735, 0.2553, 0.4721], ["Ti", 0.8263, 0.4767, 0.07], ["B", 0.7115, 0.7882, 0.4632], ["O", 0.7433, 0.883, 0.4017], ["O", 0.9469, 0.5199, 0.4459], ["Ti", 0.4642, 0.3571, 0.7312], ["O", 0.9142, 0.9455, 0.2145], ["O", 0.6279, 0.3229, 0.6857], ["O", 0.439, 0.3435, 0.5613], ["O", 0.817, 0.1293, 0.0866], ["O", 0.8497, 0.3251, 0.0749], ["B", 0.0667, 0.7486, 0.5669], ["Ti", 0.5105, 0.4464, 0.4368], ["O", 0.691, 0.5973, 0.8559], ["O", 0.461, 0.1787, 0.7481], ["O", 0.9161, 0.5328, 0.9595], ["Ti", 0.7406, 0.2122, 0.4016], ["O", 0.8047, 0.9674, 0.5759], ["O", 0.3634, 0.5026, 0.4133], ["Ti", 0.1585, 0.1326, 0.3749], ["Ti", 0.2537, 0.5297, 0.7489], ["O", 0.9054, 0.1987, 0.7173], ["O", 0.0983, 0.5372, 0.7706], ["O", 0.4711, 0.7415, 0.5762], ["O", 0.4773, 0.2364, 0.1849], ["O", 0.8903, 0.5197, 0.2034], ["O", 0.4973, 0.5075, 0.7655]]}, "structure_after_r2scan": {"lattice_angstrom": [[11.602, -0.17, -0.137], [-0.17, 11.575, 0.088], [-0.137, 0.088, 12.029]], "sites_fractional": [["O", 0.7695, 0.7536, 0.5596], ["O", 0.2537, 0.1442, 0.2442], ["O", 0.1291, 0.4467, 0.5242], ["O", 0.687, 0.0936, 0.7844], ["B", 0.3269, 0.89, 0.9419], ["B", 0.5207, 0.2077, 0.303], ["B", 0.6707, 0.3003, 0.5898], ["B", 0.107, 0.9119, 0.4362], ["O", 0.0801, 0.6353, 0.5694], ["O", 0.3147, 0.9428, 0.8408], ["O", 0.4489, 0.251, 0.3838], ["B", 0.9453, 0.2882, 0.7989], ["O", 0.6261, 0.1699, 0.3302], ["O", 0.3592, 0.794, 0.7238], ["B", 0.0817, 0.1742, 0.9139], ["Ti", 0.8442, 0.8218, 0.6777], ["B", 0.3869, 0.7172, 0.6439], ["O", 0.1598, 0.6111, 0.2545], ["O", 0.8973, 0.3924, 0.7806], ["B", 0.0562, 0.5392, 0.511], ["O", 0.0054, 0.9088, 0.3754], ["B", 0.2693, 0.0549, 0.1741], ["O", 0.9119, 0.925, 0.9676], ["B", 0.7899, 0.981, 0.4741], ["O", 0.1188, 0.7806, 0.15], ["O", 0.3604, 0.2654, 0.0513], ["B", 0.1832, 0.8681, 0.1037], ["O", 0.1797, 0.0078, 0.4341], ["O", 0.4912, 0.8852, 0.2069], ["O", 0.9932, 0.8051, 0.6336], ["O", 0.5254, 0.3352, 0.8764], ["O", 0.8969, 0.9684, 0.7743], ["O", 0.7408, 0.2032, 0.5811], ["B", 0.4414, 0.0997, 0.661], ["O", 0.5441, 0.5606, 0.5109], ["O", 0.3683, 0.5289, 0.1646], ["O", 0.3109, 0.3856, 0.7366], ["O", 0.3041, 0.593, 0.8682], ["O", 0.7239, 0.2607, 0.9394], ["B", 0.1367, 0.3602, 0.4468], ["Ti", 0.8254, 0.9742, 0.0807], ["Ti", 0.5951, 0.1852, 0.8735], ["O", 0.822, 0.0817, 0.4238], ["Ti", 0.5429, 0.5404, 0.1515], ["O", 0.7279, 0.7841, 0.7822], ["O", 0.3193, 0.62, 0.6336], ["O", 0.5446, 0.0971, 0.984], ["O", 0.6739, 0.4961, 0.0714], ["Ti", 0.5758, 0.4928, 0.8939], ["O", 0.3932, 0.7247, 0.2944], ["Ti", 0.299, 0.5302, 0.0065], ["B", 0.407, 0.1836, 0.1174], ["Ti", 0.312, 0.5871, 0.2915], ["O", 0.611, 0.7367, 0.4332], ["O", 0.2331, 0.862, 0.0037], ["O", 0.1931, 0.9652, 0.1684], ["O", 0.0388, 0.0663, 0.8923], ["O", 0.1867, 0.1851, 0.9699], ["Ti", 0.5272, 0.9534, 0.0698], ["B", 0.149, 0.6668, 0.1524], ["O", 0.4218, 0.9846, 0.6773], ["Ti", 0.9455, 0.4393, 0.3235], ["O", 0.1366, 0.8177, 0.4983], ["B", 0.5426, 0.678, 0.5087], ["O", 0.8441, 0.3226, 0.3511], ["O", 0.4367, 0.8648, 0.9805], ["O", 0.2282, 0.3911, 0.9771], ["O", 0.649, 0.3423, 0.4825], ["Ti", 0.806, 0.0936, 0.6982], ["O", 0.5565, 0.4641, 0.2862], ["O", 0.4395, 0.1296, 0.5479], ["O", 0.0192, 0.1022, 0.303], ["B", 0.3686, 0.9083, 0.7469], ["B", 0.4392, 0.2351, 0.4999], ["O", 0.0248, 0.2729, 0.8842], ["O", 0.6768, 0.9178, 0.069], ["B", 0.9726, 0.9909, 0.2967], ["O", 0.5534, 0.6919, 0.181], ["O", 0.3687, 0.0659, 0.1115], ["O", 0.4721, 0.5347, 0.9976], ["O", 0.1815, 0.6137, 0.0589], ["B", 0.4815, 0.7702, 0.2305], ["B", 0.7587, 0.6747, 0.8072], ["Ti", 0.9537, 0.5331, 0.823], ["B", 0.7981, 0.2371, 0.0247], ["B", 0.2556, 0.2795, 0.9967], ["B", 0.9497, 0.9871, 0.877], ["O", 0.0871, 0.3724, 0.3408], ["O", 0.8685, 0.6554, 0.7618], ["O", 0.1847, 0.2569, 0.4701], ["Ti", 0.8327, 0.479, 0.0749], ["B", 0.7089, 0.7925, 0.4691], ["O", 0.7426, 0.8926, 0.4146], ["O", 0.9601, 0.5308, 0.443], ["Ti", 0.465, 0.359, 0.7222], ["O", 0.8983, 0.9568, 0.2141], ["O", 0.6286, 0.3362, 0.6835], ["O", 0.436, 0.3359, 0.5555], ["O", 0.821, 0.1257, 0.0554], ["O", 0.8541, 0.3249, 0.0809], ["B", 0.0661, 0.7524, 0.5662], ["Ti", 0.5024, 0.4395, 0.4283], ["O", 0.7036, 0.5897, 0.8645], ["O", 0.4653, 0.1781, 0.7427], ["O", 0.9272, 0.5404, 0.9701], ["Ti", 0.7481, 0.2201, 0.4165], ["O", 0.8011, 0.9704, 0.5895], ["O", 0.3529, 0.4834, 0.3954], ["Ti", 0.1576, 0.1432, 0.3633], ["Ti", 0.2518, 0.5293, 0.7419], ["O", 0.9168, 0.1986, 0.7312], ["O", 0.0969, 0.5342, 0.7768], ["O", 0.479, 0.7415, 0.5772], ["O", 0.4891, 0.213, 0.1939], ["O", 0.8982, 0.5248, 0.2041], ["O", 0.5047, 0.5116, 0.7635]]}, "run_times": ["r²SCAN and HSE06 on the channel's crystal in our DFT code (8 atoms): 46 s on 16 vCPUs (Intel Xeon).", "melt, quench and vibrations of the glass with PET-MAD, 6 runs (116 atoms): 2,432 to 7,744 s each on 4 vCPUs (AMD EPYC).", "r²SCAN relaxation of the glass in our DFT code, 6 runs (116 atoms): 230 to 611 s each on 16 vCPUs (AMD EPYC, Intel Xeon).", "levels of the glass in our DFT code, once with HSE06 and twice with dielectric-dependent PBE0, 6 runs (116 atoms): 297 to 753 s each on 16 vCPUs (AMD EPYC, Intel Xeon).", "melt and quench of the insulator on the channel with PET-MAD, 10 runs (254 atoms): 1,194 to 2,046 s each on 16 vCPUs (AMD EPYC, Intel Xeon).", "r²SCAN relaxation of the stack in our DFT code, 10 runs (254 atoms): 349 to 674 s each on 16 vCPUs (AMD EPYC, Intel Xeon)."]}